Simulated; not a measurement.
{"formula": "C8H14N2O9Sr", "space_group": "C2/c", "property": "Bader charges", "method": {"name": "r²SCAN+rVV10, with Bader's analysis of the density", "program": "our DFT code", "known_error": "In our tests on over 100 crystals, our DFT code's and VASP's mean charges of an element differed by 0.01 e in the median, and by about 0.3 e at most, in perchlorates, where our DFT code's match a calculation with all the electrons."}, "notes": ["Sites are numbered by element in the order of the structure's list, and are given only where an element's atoms differ by 0.05 e or more.", "A Bader charge is not an oxidation state: in a salt it's usually smaller, and in an alloy it also counts how the atoms share the space.", "Our own script averages the atoms' charges, and gives any maximum of the density on a bond between two like atoms of a non-metal or metalloid to those atoms.", "The remaining notes are on the crystal's structure and ground state.", "The gap in r²SCAN+rVV10 is typically 20 to 30% too narrow, by our tests."], "caution": "The crystal's structure or ground state is in some doubt; see the notes after the results.", "structure": {"cell": {"a": 23.526, "b": 6.633, "c": 7.964, "beta": 100.95}, "sites": [["Sr", "4e", 0, 0.125, 0.25], ["C", "8f", 0.0912, 0.1765, 0.9411], ["C", "8f", 0.1375, 0.2603, 0.0839], ["C", "8f", 0.2142, 0.4284, 0.9738], ["C", "8f", 0.2267, 0.0767, 0.0717], ["O", "4e", 0, 0.5046, 0.25], ["O", "8f", 0.0406, 0.1687, 0.975], ["O", "8f", 0.0804, 0.2732, 0.4815], ["O", "8f", 0.1037, 0.1191, 0.8033], ["O", "8f", 0.1864, 0.4127, 0.446], ["N", "8f", 0.195, 0.2649, 0.0438], ["H", "8f", 0.011, 0.4066, 0.8474], ["H", "8f", 0.0873, 0.2227, 0.5986], ["H", "8f", 0.1175, 0.329, 0.4655], ["H", "8f", 0.1244, 0.4109, 0.1158], ["H", "8f", 0.1385, 0.1655, 0.1966], ["H", "8f", 0.2014, 0.0453, 0.5005], ["H", "8f", 0.2323, 0.0363, 0.2073]], "relaxed_in": "r²SCAN+rVV10", "starting_structure": "a measured one from the Crystallography Open Database"}, "values": {"mean_charges_e": {"Sr": 1.71, "C": 0.99, "O": -1.28, "N": -1.31, "H": 0.32}, "charges_of_unlike_sites_e": {"C1": 1.74, "C2": 0.32, "C3": 1.54, "C4": 0.35, "O1": -1.24, "O2": -1.32, "O3": -1.28, "O4": -1.3, "O5": -1.25, "H1": 0.62, "H2": 0.63, "H3": 0.63, "H4": 0.11, "H5": 0.11, "H6": 0.11, "H7": 0.07}, "mean_basin_volumes_Å3": {"Sr": 16.7, "C": 6.4, "O": 17.2, "N": 11.2, "H": 4.1}}, "ground_state": {"method": "r²SCAN+rVV10", "program": "our DFT code", "energy_above_hull_meV_per_atom": 127, "magnetic_order": "none"}, "notes_on_the_results": {"notes": ["The remaining notes are on the crystal's structure and ground state.", "Its volume ends 5% smaller than in the measured structure from which it began."]}, "run_times": {"this_property": ["Our DFT code, r²SCAN+rVV10 single point with Bader charges (68 atoms, 72 k-points): 44 s on 16 vCPUs (AMD EPYC)."]}}